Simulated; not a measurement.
{"formula": "CaTa2O6", "space_group": "Pnma", "property": "core-level binding energy in X-ray photoemission", "of": {"line": "O 1s"}, "method": {"name": "HSE06 without the valence electrons' spin–orbit coupling, with a core electron taken out of one atom in a supercell of 72 atoms, and the valence electrons relaxed (ΔSCF)", "program": "dft", "known_error": "In our tests without moments, this calculation in HSE06 missed 25 measured lines of B to Ti by 0.45 eV on average, mostly on the low side."}, "notes": ["The hole leaves the supercell charged. The DFT code adds 0.46 eV for its periodic images, with the electrons' permittivity of 4.1 to 4.9 that it gives in r²SCAN.", "Counted from the valence band's top, an energy tells as much of that top as of the atom's charge, and a spectrum that is counted from the Fermi level would lie higher.", "The sites of O are numbered as the structure lists them, and a value without a site is the mean over its atoms.", "The energies are the calculation's own, with no measured line to set their scale. In the supercell, the DFT code's search for a lower state of the electrons was off. Satellites, vibrations and surfaces are left out.", "The remaining notes are on the crystal's structure and ground state.", "In a wide-gap oxide of Ti, V, Nb, Ta, Mo or W, the gap in r²SCAN is typically 0 to 15% below the measured edge of absorption, by our tests."], "values": {"binding_energy_from_the_valence_band_top_eV": 526.28, "binding_energy_from_the_valence_band_top_by_site_eV": {"O1": 526.12, "O2": 526.16, "O3": 526.22, "O4": 526.48}, "counted_from": "the valence band's top"}, "structure": {"cell": {"a": 11.093, "b": 7.505, "c": 5.363}, "sites": [["Ca", "4c", 0.0419, 0.25, 0.0416], ["Ta", "8d", 0.1411, 0.5056, 0.538], ["O", "4c", 0.1449, 0.25, 0.4479], ["O", "4c", 0.378, 0.25, 0.1631], ["O", "8d", 0.0241, 0.5406, 0.2712], ["O", "8d", 0.2122, 0.061, 0.8704]], "relaxed_in": "r²SCAN", "starting_structure": "a measured one from the Crystallography Open Database"}, "ground_state": {"method": "r²SCAN", "program": "dft", "energy_above_hull_meV_per_atom": 0, "magnetic_order": "none"}, "notes_on_the_results": {"notes": ["The same calculation in plain r²SCAN gives a mean of 527.68 eV. Part of that difference is the core's own, and alike in all of the element's crystals."]}, "run_times": {"this_property": ["HSE06 single point (36 atoms, 16 k-points): 89 s on 16 vCPUs (AMD EPYC).", "r²SCAN DFPT permittivity and Born charges with their ground state (36 atoms, 24 k-points, 128-point k-mesh for the field's response in a reduced basis): 7.5 min on 16 vCPUs (Intel Xeon).", "pydefect, image-charge correction: 1 s on 4 vCPUs (Intel Xeon).", "HSE06 ΔSCF core-level binding energy from a ground state and a spin-polarised core-hole run, 4 runs (72 atoms, 8 k-points): 9.8 to 31 min each on 32 vCPUs (AMD EPYC), summing to 68 min.", "r²SCAN single point (36 atoms, 16 k-points): 9 s on 4 vCPUs (AMD EPYC).", "r²SCAN ΔSCF core-level binding energy from a ground state and a spin-polarised core-hole run, 4 runs (72 atoms, 8 k-points): 42 s to 4.5 min each on 16 vCPUs, summing to 7.5 min.", "Together these used 41 vCPU-hours."]}}